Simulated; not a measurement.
{"formula": "CsSnIBr2", "space_group": "P4/mmm", "property": "refractive index and optical absorption", "method": {"name": "r²SCAN+rVV10 by independent particles, moved to HSE06's gap, without excitons, local fields, phonons or spin–orbit coupling", "program": "dft", "known_error": "In our tests on 54 crystals with direct gaps over 1.2 eV, it missed the refractive index measured below the gap by 3% on average, while Abbe numbers were about a quarter too high, and absorption near the edge was often only half the measured."}, "notes": ["If p, d or f levels of I form a band edge, spin–orbit coupling mixes them, which can shrink the spread between polarisations.", "The onsets share the error of HSE06's gap. In our tests on 31 oxides and halides of Zn, Cd, Ga, In, Ge, Sn or Sb, HSE06's gap was nearly always narrower than the measured one, by 0.55 eV on average.", "If this is a halide perovskite, its gap with the coupling is far too narrow: in our tests by 0.5 eV with germanium, and in static cubic cells by 1.1 to 2.1 with tin and 1.5 with lead.", "The remaining notes are on the crystal's structure and ground state.", "With spin–orbit coupling a gap in r²SCAN+rVV10 is usually too narrow, so it needn't be nearer the real one than the gap without."], "caution": "Some of these results are doubtful; see the notes after them.", "structure": {"cell": {"a": 5.778, "c": 6.171}, "sites": [["Cs", "1a", 0, 0, 0], ["Sn", "1d", 0.5, 0.5, 0.5], ["I", "1c", 0.5, 0.5, 0], ["Br", "2e", 0, 0.5, 0.5]], "relaxed_in": "r²SCAN+rVV10", "starting_structure": "a calculated one from the Alexandria database"}, "values": {"refractive_index_at_long_wavelengths": 2.71, "electronic_permittivity": 7.36, "refractive_index_at_589_nm": 2.73, "refractive_index_at_589_nm_by_polarisation": {"across c": 2.71, "along c": 2.85}, "birefringence_at_long_wavelengths": 0.561, "birefringence_at_589_nm": 0.135, "abbe_number": null, "onset_of_direct_absorption_at_1_per_μm_eV": 0.6, "onset_above_band_gap_eV": 0.13, "onset_of_direct_absorption_at_10_per_μm_eV": 1.7, "direct_absorption_at_589_nm_per_μm": 20, "efficiency_of_an_ideal_solar_cell_0.5_μm_thick_by_direct_absorption_percent": 12.3}, "ground_state": {"method": "r²SCAN+rVV10", "program": "dft", "energy_above_hull_meV_per_atom": 20, "magnetic_order": "none"}, "notes_on_the_results": {"notes": ["Every transition is moved up by 0.22 eV, which makes the least direct gap 0.47 eV, as in HSE06. That is also its band gap.", "The transition across r²SCAN+rVV10's least direct gap, at A, is allowed: its Kane energy 2|p|²/m is 4.25 eV, as a mean over polarisations (0.00 across c and 13 along c).", "Some polarisation reaches 1 per μm at 0.49 eV, and at 0.76 eV all of them do, a spread of 0.27 eV. By axis, it is first reached at 0.76 eV across c and 0.49 eV along c.", "Up to 7 eV, the mean ε₂, smoothed by 0.1 eV, has peaks of 5.7 at 2.4 eV and 3.3 at 4.8 eV.", "Light of 589 nm lies above the direct gap, so the index there is the real part of a complex one, which we haven't tested and which can change fast with the wavelength. The mean index doesn't rise from 656 nm to 486, where it is 2.86 and 2.39, so it has no Abbe number.", "Sunlight (AM1.5G) offers 66.8 mA/cm² above the band gap of 0.47 eV, of which a film 500 nm thick on a mirror, with no reflection at its front, absorbs 62.8. With only the radiative loss of a perfect absorber with that gap, a film's efficiency would be 12.3%.", "Where absorption is strong near so narrow a direct gap, a small error in that gap changes the index greatly, even at long wavelengths. So the index, the permittivity and any birefringence may be far off.", "Spin–orbit coupling, which is left out, narrows the least direct gap by 0.26 eV, and may move the onsets by as much. A solar cell's efficiency could be far from this one.", "Spin–orbit coupling may invert these bands, which would make this spectrum's edge false.", "The remaining notes are on the crystal's structure and ground state.", "In r²SCAN+rVV10, a gap as narrow as this crystal's is often half the real one, or less."]}, "run_times": {"this_property": ["HSE06 single point with band energies, 2 runs (5 atoms, 5×5×5 k-mesh): 13 s (bands at 2 k-points) and 19 s (bands at 5 k-points) on 16 vCPUs (Intel Xeon).", "r²SCAN+rVV10 single point with independent-particle optics (5 atoms, 150 k-points, 75-point k-mesh for the optics, 62 bands, k·p interpolation between the k-points): 32 s on 4 vCPUs (Intel Xeon).", "r²SCAN+rVV10 single point with independent-particle optics (5 atoms, 150 k-points, 1 k-point for the optics, 8 empty bands): 16 s on 4 vCPUs (Intel Xeon).", "Together these used 12 vCPU-minutes."]}}